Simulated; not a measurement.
{"formula": "Ga2Al", "space_group": "Cmmm", "property": "relaxed structure and formation energy", "method": {"name": "r²SCAN", "program": "dft", "known_error": "On alloys and other crystals with few anions or none in our tests, it missed measured formation enthalpies by 0.05 eV per atom and volumes by 1.5% on average. Its competing phases and elements may have used any of our builds. Put on one zero, their energies agreed within 0.13 meV per atom in nine of ten, but about one magnetic run in fifty ended in another state."}, "notes": ["A learned potential took the relaxation's first steps, and DFT finished it. No distortion of lower symmetry was looked for, except any that an order of spins or orbitals brings, so the crystal may be unstable against one.", "The hull is built from a list of measured and predicted phases of these elements, in the same method. Most of those were relaxed by a learned potential and then loosely by DFT, which in a few left the potential's cell as it was.", "The states at the Fermi level are averaged over about 0.1 eV.", "A label such as Ga1 counts that element's sites, in the structure's order.", "The formation energy is relative to α-Ga and fcc Al."], "caution": "Some of these results are doubtful; see the notes after them.", "values": {"formation_energy_eV_per_atom": 0.117, "energy_above_hull_meV_per_atom": 117, "cohesive_energy_eV_per_atom": 2.97, "band_gap_eV": 0.0, "states_at_fermi_level_per_eV_per_atom": 0.36, "unenhanced_sommerfeld_coefficient_mJ_per_K2_per_mol_of_atoms": 0.84, "density_g_per_cm3": 5.45, "volume_Å3_per_atom": 16.91, "magnetic_order": "none", "dimensions_of_bonding": 3, "is_polar": false, "nearest_neighbours_Å": {"Ga–Al": 2.84, "Ga–Ga": 2.84}, "neighbours": {"Ga1": "8 Ga (4 at 2.84 and 4 at 2.95 Å) and 4 Al at 2.89 Å [cuboctahedron]", "Ga2": "8 Ga (4 at 2.84 and 4 at 2.90 Å) and 4 Al at 2.93 Å [cuboctahedron]", "Ga3": "6 Al (4 at 2.84 and 2 at 2.85 Å) and 6 Ga (2 at 2.88, 2 at 2.90 and 2 at 2.95 Å) [cuboctahedron]", "Al": "10 Ga at 2.84 to 2.93 Å and 2 Al at 2.91 Å [cuboctahedron]"}, "lowest_mixture_of_other_formulas": [{"formula": "Ga", "share_of_atoms": 0.667}, {"formula": "Al", "share_of_atoms": 0.333}], "energy_above_that_mixture_meV_per_atom": 117}, "structure": {"cell": {"a": 4.085, "b": 12.571, "c": 3.953}, "sites": [["Ga", "2a", 0, 0, 0], ["Ga", "2c", 0.5, 0, 0.5], ["Ga", "4i", 0, 0.3309, 0], ["Al", "4j", 0, 0.1674, 0.5]], "relaxed_in": "r²SCAN", "before_relaxation": {"source": "a calculated one from the Alexandria database", "space_group": "P2/m", "cell": {"a": 4.14, "b": 4.096, "c": 6.566, "beta": 106.54}, "sites": [["Ga", "1a", 0, 0, 0], ["Ga", "1e", 0.5, 0.5, 0], ["Ga", "2m", 0.3204, 0, 0.6612], ["Al", "2n", 0.1777, 0.5, 0.3366]]}}, "notes_on_the_results": {"notes": ["The crystal's relaxation began in space group P2/m with 6 atoms in the primitive cell, and ended within 0.03 Å of the higher symmetry of space group Cmmm.", "Another structure of this formula, one from Alexandria in space group R-3m, lies 50 meV per atom below the crystal. That structure has a formation energy of 0.067 eV per atom and 17.1 Å³ per atom, and is listed with 3 atoms in its primitive cell. On its own mesh of k-points, that structure's gap is zero in r²SCAN.", "No moments survive from a start with parallel spins."]}, "run_times": {"relaxation_and_ground_state": ["The learned potential PET-MAD, first guess at the structure, which DFT may not use (6 atoms): 13 s on 4 vCPUs (Intel Xeon).", "r²SCAN single point, 3 runs (6 atoms): from 7 s (288 k-points, light settings) to 12 s (288 k-points, spin-polarised, light settings) on 4 vCPUs (Intel Xeon), summing to 31 s.", "r²SCAN relaxation, 2 runs (6 atoms): 17 s (378 k-points, 16 steps) and 38 s (864 k-points, 18 steps) on 16 vCPUs (Intel Xeon).", "r²SCAN single point with band energies (6 atoms, 448 k-points, bands at 352 k-points): 9 s on 16 vCPUs (Intel Xeon).", "Together these used 20 vCPU-minutes."]}}